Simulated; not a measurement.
{"formula": "Y3MgN", "space_group": "Pmmm", "property": "electric field gradients and quadrupole couplings", "method": {"name": "r²SCAN", "program": "dft", "known_error": "In our tests on 74 crystals, 83 quadrupole couplings of various elements lay typically 10% from the measured ones, and within 25% four times in five, though small ones can be far off."}, "notes": ["The gradients are for atoms at rest. Vzz is the tensor's principal value of largest size. A coupling is the size of eQVzz/h, for the isotope's tabulated quadrupole moment Q (Stone, IAEA, INDC(NDS)-0833, 2021). A site's number counts its element's sites in the structure's order."], "caution": "Some of these results are doubtful; see the notes after them.", "values": {"sites": {"Y1": {"Vzz_1e21_V_per_m2": -15.7, "asymmetry": 0.1}, "Y2": {"Vzz_1e21_V_per_m2": 7.82, "asymmetry": 0.34}, "Mg": {"Vzz_1e21_V_per_m2": 1.54, "asymmetry": 0.21, "isotope": "25Mg", "quadrupole_coupling_size_MHz": 7.43, "highest_NQR_line_MHz": 2.21}, "N": {"Vzz_1e21_V_per_m2": -1.32, "asymmetry": 0.25, "Vzz_axis": "along b (towards a neighbouring Y)", "isotope": "14N", "quadrupole_coupling_size_MHz": 0.653, "highest_NQR_line_MHz": 0.531}}}, "structure": {"cell": {"a": 3.523, "b": 4.811, "c": 6.997}, "sites": [["Y", "1a", 0, 0, 0], ["Y", "2t", 0.5, 0.5, 0.238], ["Mg", "1c", 0, 0, 0.5], ["N", "1e", 0, 0.5, 0]], "relaxed_in": "r²SCAN", "starting_structure": "a calculated one from the Alexandria database"}, "ground_state": {"method": "r²SCAN", "program": "dft", "energy_above_hull_meV_per_atom": 72, "magnetic_order": "none"}, "notes_on_the_results": {"notes": ["By Löwdin's projections, N's p orbital along the axis of Vzz holds 1.44 electrons, and the two across it 1.40 each on average. These counts move charge from anions to cations, so they compare only between sites with like neighbours, and to about 0.03 electron. In our tests an imbalance of under 0.2 electron followed the gradient poorly.", "At Y1, Y2 and Mg, a coarser mesh of k-points may change the gradient by up to a quarter, or by 0.04 × 10²¹ V/m² where it is small.", "The remaining notes are on the crystal's structure and ground state.", "Another structure of this formula, one from Alexandria in space group Pm-3m, lies 70 meV per atom below the crystal."]}, "run_times": {"this_property": ["r²SCAN single point with electric field gradients (5 atoms, 3,264 k-points): 10 s on 16 vCPUs (AMD EPYC).", "r²SCAN single point with electric field gradients (5 atoms, 1,568 k-points): 19 s on 4 vCPUs (AMD EPYC).", "r²SCAN single point (5 atoms, 700 k-points): 16 s on 4 vCPUs (AMD EPYC).", "Together these used 5.0 vCPU-minutes."]}}